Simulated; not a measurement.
{"material": "amorphous Hf₈₉Zr₁₁ oxide", "family": "amorphous high-κ oxides", "design": {"base": "Hf", "second": "Zr", "second_percent": 11, "third": null, "third_percent": 0, "fourth": null, "fourth_percent": 0, "nitrogen": 0}, "nominal_atomic_percent": {"Hf": 29.67, "O": 66.67, "Zr": 3.67}, "method": "One cell of this glass, which learned potentials quenched from the melt and DFT then relaxed. One cell's values scatter about the glass's. Springs kept the hot anions from pairing. So fast a quench leaves more disorder than a real glass has, and the composition may really crystallise or unmix. VASP then calculated the cells in r²SCAN+rVV10 at one k-point, without spin. A cell counts as relaxed if no force is over 0.15 eV/Å. A learned potential proposes how the ions follow a strain or a field, and directions in which it slides are pinned. That can leave one cell's modulus a fifth too high. The moduli are Voigt's averages, an upper bound. Neighbours are counted within 1.32 times the cation's usual distance to its three nearest anions, and their means are over the cations. The mean bond length averages each kind of bond's median. The formation energy is from the elements' crystals and molecules, whose runs had their own cutoff and k-meshes, with no correction. The electrons' responses are plain r²SCAN's. The spectrum is of independent electrons on a finer mesh, with the empty bands raised by HSE06's shift. Tauc's line is fitted where α is 30,000 to 200,000 per cm, and no gap is given where it ends well below the cells' lowest transitions. The index is at 633 nm, from ε∞ in a finite field, with that spectrum's dispersion.", "check_against_measurements": {"summary": "Against measurements on dense films and bulk glasses of oxides and oxynitrides, this method's mean error, and its root-mean-square error in a change, were: density 1% low and 5% (45 cases); Young's modulus 18% low and 21% (29 cases); index 1% high and 3% (34 cases); dielectric constant κ 3% low and 37% (76 cases); Tauc gap 13% low and 23% (31 cases, and 1 with no value). Over amorphous materials of all sorts, they were 1% high and 2% for 50 bond lengths, and 1% high and 13% for 53 coordination numbers. No formation energy or thermal conductivity was compared.", "properties": {"density": {"bar": "met", "least_change_taken_as_resolved": "12%"}, "Young's modulus": {"bar": "missed, with an error in a change of 21% (23% among films), against a bar of 11% and 64% for predicting no change", "least_change_taken_as_resolved": "26%"}, "refractive index": {"bar": "missed, with an error in a change of 4.1% among films, against a bar of 3.5% and 19% for predicting no change", "least_change_taken_as_resolved": "7%"}, "dielectric constant κ": {"bar": "missed, with an error in a change of 37% (45% among films), against a bar of 15% and 90% for predicting no change", "least_change_taken_as_resolved": "57%"}, "Tauc gap": {"bar": "missed, with an error in a change of 23%, against a bar of 9% and 39% for predicting no change", "least_change_taken_as_resolved": "26%"}, "mean bond length": {"bar": "missed, with an error in a change of 2.7% among films, against a bar of 2% and 22% for predicting no change", "least_change_taken_as_resolved": "4%"}, "mean coordination number": {"bar": "missed, with an error in a change of 13% (15% among films), against a bar of 10% and 69% for predicting no change", "least_change_taken_as_resolved": "17%"}}}, "atoms_in_the_cell": {"Hf": 30, "O": 66, "Zr": 3}, "density_g_per_cm3": 8.962, "youngs_modulus_gpa": 154.109, "mean_coordination": 6.333, "mean_bond_length_angstrom": 2.112, "formation_energy_ev_per_atom": -3.71, "bulk_modulus_gpa": 150.268, "shear_modulus_gpa": 57.976, "failures": [], "structure_from_the_learned_potential": {"cubic_cell_side_angstrom": 10.757, "positions_angstrom": {"Hf": [[0.961, 5.842, 0.875], [9.756, 1.605, 7.708], [4.034, 4.033, 8.482], [1.465, 10.213, 7.933], [6.234, 4.372, 10.535], [2.246, 7.118, 7.274], [6.14, 6.196, 2.472], [8.795, 6.942, 0.259], [6.789, 3.663, 6.755], [9.904, 5.59, 3.322], [9.064, 3.017, 0.483], [6.253, 9.668, 1.314], [4.338, 1.927, 5.22], [6.853, 6.895, 7.842], [9.699, 5.143, 6.326], [0.686, 4.366, 8.864], [6.779, 1.223, 9.174], [1.155, 2.704, 1.725], [6.95, 3.464, 3.609], [4.323, 2.563, 1.555], [0.93, 2.314, 5.322], [6.527, 9.516, 4.586], [4.157, 7.093, 10.026], [2.499, 5.015, 4.061], [0.125, 10.28, 0.708], [9.188, 0.772, 3.623], [3.025, 9.752, 4.974], [4.945, 9.7, 7.546], [2.959, 8.159, 2.36], [8.516, 9.477, 8.938]], "O": [[4.418, 8.839, 0.629], [10.532, 6.064, 10.057], [0.385, 4.437, 4.642], [7.699, 7.636, 9.523], [2.251, 3.331, 8.317], [3.78, 8.24, 6.232], [1.447, 0.106, 9.804], [10.051, 10.209, 2.483], [6.258, 8.193, 6.302], [5.758, 5.567, 6.685], [4.736, 0.304, 9.14], [2.545, 0.9, 4.715], [4.337, 9.336, 3.42], [6.287, 7.66, 3.879], [1.94, 9.59, 1.214], [0.536, 5.976, 7.417], [8.144, 5.223, 7.605], [5.517, 5.665, 9.122], [5.284, 8.105, 8.696], [3.164, 10.6, 7.005], [6.912, 10.318, 7.864], [7.128, 10.224, 10.474], [1.114, 8.705, 6.462], [1.814, 8.708, 3.846], [10.067, 6.916, 1.805], [7.834, 2.112, 7.535], [9.748, 1.388, 5.489], [2.608, 1.507, 1.022], [5.004, 2.291, 3.403], [9.796, 8.903, 10.487], [1.433, 4.089, 0.042], [2.802, 3.742, 2.438], [0.368, 1.876, 3.396], [2.985, 5.869, 8.758], [9.939, 3.113, 9.393], [5.239, 6.135, 0.696], [1.27, 6.099, 2.918], [5.69, 5.019, 4.186], [2.732, 3.297, 5.111], [8.152, 4.976, 0.116], [4.7, 3.112, 6.79], [2.651, 8.546, 8.769], [8.291, 4.205, 5.179], [7.226, 7.789, 1.433], [10.486, 1.563, 0.787], [8.691, 7.962, 7.329], [9.76, 6.803, 5.008], [6.071, 3.242, 8.749], [7.225, 2.438, 0.043], [2.567, 6.959, 0.638], [6.518, 2.35, 5.241], [10.578, 3.462, 7.013], [3.921, 6.521, 3.293], [7.963, 5.328, 2.83], [5.941, 3.986, 1.793], [4.303, 3.489, 10.473], [8.535, 9.806, 4.95], [0.982, 1.224, 7.086], [4.975, 0.649, 1.066], [10.049, 10.133, 7.621], [5.144, 10.668, 5.55], [8.37, 2.346, 2.617], [10.357, 4.178, 1.786], [3.036, 5.916, 5.803], [8.874, 0.731, 9.368], [7.118, 10.516, 2.944]], "Zr": [[9.837, 8.663, 5.951], [3.374, 10.618, 10.734], [4.975, 6.706, 5.266]]}}, "structure_relaxed_by_dft": {"cubic_cell_side_angstrom": 10.739, "positions_angstrom": {"Hf": [[0.963, 5.809, 0.869], [9.73, 1.614, 7.696], [4.073, 4.058, 8.43], [1.45, 10.211, 7.927], [6.229, 4.377, 10.526], [2.242, 7.115, 7.275], [6.146, 6.195, 2.47], [8.798, 6.949, 0.235], [6.789, 3.649, 6.716], [9.892, 5.587, 3.309], [9.047, 3.018, 0.486], [6.244, 9.655, 1.315], [4.336, 1.905, 5.2], [6.825, 6.878, 7.837], [9.676, 5.145, 6.314], [0.701, 4.356, 8.835], [6.752, 1.23, 9.167], [1.153, 2.678, 1.715], [6.939, 3.445, 3.587], [4.316, 2.565, 1.536], [0.934, 2.31, 5.316], [6.53, 9.491, 4.595], [4.154, 7.089, 10.026], [2.482, 4.998, 4.053], [0.122, 10.259, 0.697], [9.168, 0.771, 3.623], [3.009, 9.725, 4.982], [4.933, 9.692, 7.538], [2.919, 8.114, 2.377], [8.489, 9.467, 8.91]], "O": [[4.411, 8.815, 0.64], [10.53, 6.059, 10.026], [0.403, 4.441, 4.632], [7.665, 7.634, 9.504], [2.28, 3.355, 8.267], [3.774, 8.228, 6.248], [1.438, 0.109, 9.803], [10.039, 10.196, 2.479], [6.245, 8.16, 6.287], [5.663, 5.532, 6.732], [4.733, 0.311, 9.131], [2.522, 0.89, 4.713], [4.301, 9.298, 3.415], [6.27, 7.659, 3.866], [1.926, 9.558, 1.229], [0.53, 5.978, 7.401], [8.108, 5.212, 7.575], [5.518, 5.678, 9.132], [5.266, 8.097, 8.681], [3.157, 10.593, 7.002], [6.899, 10.303, 7.839], [7.112, 10.211, 10.45], [1.125, 8.703, 6.459], [1.781, 8.676, 3.864], [10.048, 6.9, 1.795], [7.804, 2.098, 7.519], [9.733, 1.39, 5.485], [2.61, 1.486, 1.031], [4.993, 2.29, 3.384], [9.772, 8.88, 10.461], [1.426, 4.054, 0.029], [2.786, 3.742, 2.419], [0.359, 1.875, 3.393], [2.992, 5.877, 8.74], [9.929, 3.107, 9.373], [5.228, 6.126, 0.711], [1.284, 6.122, 2.9], [5.724, 5.013, 4.221], [2.745, 3.286, 5.093], [8.151, 4.975, 0.119], [4.722, 3.054, 6.772], [2.64, 8.551, 8.772], [8.291, 4.18, 5.162], [7.215, 7.776, 1.424], [10.467, 1.556, 0.776], [8.668, 7.948, 7.311], [9.737, 6.792, 5.0], [6.078, 3.266, 8.726], [7.207, 2.446, 0.041], [2.563, 6.939, 0.632], [6.533, 2.309, 5.208], [10.561, 3.465, 6.996], [3.928, 6.485, 3.297], [7.954, 5.302, 2.823], [5.922, 3.989, 1.798], [4.303, 3.498, 10.438], [8.527, 9.798, 4.949], [0.979, 1.235, 7.083], [4.976, 0.646, 1.061], [10.033, 10.119, 7.609], [5.118, 10.633, 5.53], [8.362, 2.343, 2.59], [10.362, 4.171, 1.789], [3.009, 5.918, 5.786], [8.855, 0.732, 9.356], [7.106, 10.501, 2.949]], "Zr": [[9.832, 8.65, 5.937], [3.363, 10.581, 10.728], [4.953, 6.682, 5.263]]}}, "run_times": ["melt and quench on the learned potential PET-MAD-S 1.6 (with VASP's single points, to correct its pressure), 6 runs (99 to 102 atoms): 5,259 to 8,254 s each on 4 vCPUs (AMD EPYC, Intel Xeon).", "r²SCAN+rVV10 relaxation in VASP, 6 runs (99 to 102 atoms): 268 to 2,338 s each on 16 vCPUs (AMD EPYC, Intel Xeon).", "r²SCAN response to a field in VASP, 4 runs (99 to 102 atoms): 855 to 1,982 s each on 16 vCPUs (AMD EPYC, Intel Xeon).", "r²SCAN+rVV10 force constants in VASP, 4 runs (99 to 102 atoms): 516 to 699 s each on 16 vCPUs (AMD EPYC, Intel Xeon).", "r²SCAN+rVV10 elastic constants in VASP, 6 runs (99 to 102 atoms): 824 to 1,376 s each on 16 vCPUs (AMD EPYC, Intel Xeon).", "HSE06 levels in VASP, 4 runs (99 to 102 atoms): 212 to 285 s each on 16 vCPUs (AMD EPYC, Intel Xeon).", "r²SCAN optical spectrum in VASP, 4 runs (99 to 102 atoms): 465 to 828 s each on 16 vCPUs (AMD EPYC, Intel Xeon)."]}